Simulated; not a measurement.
{"formula": "Ba3Al(BO3)3", "space_group": "R-3", "property": "point defect", "of": {"defect": "Al on B's site"}, "method": {"name": "HSE06 supercell at one k-point, with the atoms held where r²SCAN left them after a search in PBEsol, and corrected for its size", "program": "VASP 6.6.1, with our DFT code for the band gap and the permittivities, and pydefect 0.10.1 for the correction"}, "notes": ["Charges from +2 to −2 were calculated, in a supercell of 128 atoms whose images lie 12.6 Å apart. There, at one mean-value k-point, away from Γ, VASP relaxed 18 defect structures with PBEsol, and then, with r²SCAN, the best at each charge that the defect held. A relaxation stops, often at its first step in the second functional, once it is predicted to gain under 4 meV more in the first or 8 meV in the second, and that gain is counted. One that runs out of steps may have up to 50 meV left. The size correction (after Kumagai and Oba) uses a static permittivity of 10.1 to 10.5 by axis.", "An electron that might trap itself beside it wasn't sought.", "The remaining notes are on the crystal's structure and ground state.", "The gap in r²SCAN is typically 20 to 30% too narrow, by our tests."], "caution": "Some of these results are doubtful; see the notes after them.", "structure": {"cell": {"a": 12.593, "c": 9.005}, "sites": [["Ba", "18f", 0.0377, 0.4717, 0.3012], ["Al", "3a", 0, 0, 0], ["Al", "3b", 0, 0, 0.5], ["B", "18f", 0.051, 0.173, 0.2333], ["O", "18f", 0.0153, 0.2562, 0.1935], ["O", "18f", 0.0268, 0.8914, 0.1315], ["O", "18f", 0.044, 0.1422, 0.3821]], "relaxed_in": "r²SCAN", "starting_structure": "a guess, made by putting other elements into another crystal's structure, and relaxing or resizing it with learned potentials"}, "values": {"stable_charges": null, "transition_levels": null}, "ground_state": {"method": "r²SCAN", "program": "our DFT code", "energy_above_hull_meV_per_atom": 2, "magnetic_order": "none"}, "notes_on_the_results": {"notes": ["VASP then ran HSE06 on five of the defect's structures and on the perfect cell, with the atoms held. Those are the states that were stable in r²SCAN or might become so, and the hybrid hasn't tested any other charge. The valence-band top is the perfect cell's highest level, moved by r²SCAN's step from its k-point to the true top, and the gap of 6.3 eV is HSE06's by our DFT code.", "Its levels in HSE06 aren't settled, since the study in r²SCAN, with self-interaction taken out, traps a hole on it, and the hybrid binds it less than that study does, and by under 0.6 eV if at all, on a structure from that study.", "Counting from the valence-band top, the study from r²SCAN's energies, in the same gap, has (+2/+1) unsettled at 0.08 eV; (+1/0) at 0.71 eV; (0/−1) at 5.81 eV; (−1/−2) at 6.26 eV. That study's energy at a charge of +1 isn't plain r²SCAN's, whose self-interaction tends to spread a carrier. The trapped hole's energy is taken from its orbital, as calculated in the same structure without that carrier. Not all of that study's levels are settled.", "These further numbers aren't settled. By HSE06's own states, at +2, +1, 0, −1 and −2, the metastable (+1/0) lies 0.17 eV above the valence-band top, (+2/0) lies 0.46 eV above the valence-band top, (0/−1) lies 0.51 eV below the conduction-band bottom and (−1/−2) lies 0.10 eV below the conduction-band bottom."], "on_the_method": {"known_error": "This sort of defect wasn't checked systematically, but donors' levels deeper than 0.1 eV were 0.3 eV from measured ones on average, and anion vacancies' 0.5 eV."}}, "run_times": {"this_property": ["Our DFT code, r²SCAN single point (32 atoms, 3×3×3 k-mesh): 16 s on 4 vCPUs (AMD EPYC).", "Our DFT code, HSE06 single point with band energies (32 atoms, 3×3×3 k-mesh, bands at 1 k-point): 84 s on 16 vCPUs (AMD EPYC).", "Our DFT code, r²SCAN single point with band energies (32 atoms, 54 k-points, bands at 4 k-points): 10 s on 16 vCPUs (AMD EPYC).", "Our DFT code, r²SCAN DFPT Γ-point phonons, permittivity and Born charges with their ground state (32 atoms, 3×3×3 k-mesh, further k-points of its own for the field's response): 43 s on 16 vCPUs (AMD EPYC).", "pydefect, finite-size charge corrections, 27 runs: 2 to 7 s each on 4 vCPUs, summing to 65 s.", "Its runs, timed or not, include those on the perfect crystal, and the semilocal search for the defect's structures."]}}